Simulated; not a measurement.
{"formula": "CaIr12B6", "space_group": "R-3m", "property": "Bader charges", "method": {"name": "r²SCAN, with Bader's analysis of the density", "program": "our DFT code", "known_error": "In our tests on over 100 crystals, our DFT code's and VASP's mean charges of an element differed by 0.01 e in the median, and by about 0.3 e at most, in perchlorates, where our DFT code's match a calculation with all the electrons."}, "notes": ["Sites are numbered by element in the order of the structure's list, and are given only where an element's atoms differ by 0.05 e or more.", "A Bader charge is not an oxidation state: in a salt it's usually smaller, and in an alloy it also counts how the atoms share the space.", "Our own script averages the atoms' charges, and gives any maximum of the density on a bond between two like atoms of a non-metal or metalloid to those atoms.", "Electrons between the atoms, as in an electride, count as an atom's unless the density has a maximum there.", "The values leave out spin–orbit coupling."], "values": {"mean_charges_e": {"Ca": 1.53, "Ir": -0.23, "B": 0.2}, "charges_of_unlike_sites_e": {"Ir1": -0.3, "Ir2": -0.16}, "mean_basin_volumes_Å3": {"Ca": 13.7, "Ir": 16.0, "B": 6.6}}, "structure": {"cell": {"a": 10.211, "c": 8.154}, "sites": [["Ca", "3a", 0, 0, 0], ["Ir", "18g", 0.3648, 0, 0.5], ["Ir", "18h", 0.0878, 0.9122, 0.3598], ["B", "18h", 0.1459, 0.8541, 0.6247]], "relaxed_in": "r²SCAN", "starting_structure": "a calculated one from the Alexandria database"}, "ground_state": {"method": "r²SCAN", "program": "our DFT code", "energy_above_hull_meV_per_atom": 77, "magnetic_order": "none"}, "run_times": {"this_property": ["Our DFT code, r²SCAN single point with Bader charges (19 atoms, 350 k-points): 19 s on 16 vCPUs (Intel Xeon)."]}}